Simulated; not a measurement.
{"material": "amorphous C₈₀Si₂₀ at 3.013 g/cm³", "nominal_atomic_percent": {"C": 80.0, "Si": 20.0}, "how_its_cells_were_made": "Learned potentials (NEPs) cooled 6 melts of about 100 atoms (starting temperature 4400 to 4800 K) at 10 to 170 K/ps, at the stated density. Of several coolings of each, the amorphous one of lowest energy was annealed by the learned potential PET-MAD. The amorphous ones were 5 from NEP89. VASP, in r²SCAN+rVV10 without spin, then relaxed each glass's atoms at 0 K. Springs hindered gas molecules from forming while it was hot. The density is an input. So fast a quench leaves far more dangling bonds than a real film has, and the composition may really crystallise or unmix.", "remarks": ["Some of these results are doubtful; see the notes after them."], "cells": 5, "density": {"method": "It's an input.", "g_per_cm3": 3.01}, "pressure": {"method": "The static pressure at that density, in r²SCAN+rVV10 by our DFT code.", "known_error": "It was within 1.5 GPa of VASP's in 19 films. It depends on the quench, and isn't a prediction of a deposited film's stress.", "gpa": 6.6}, "thermal_conductivity": {"method": "Calculated by the harmonic theory of Allen and Feldman, in r²SCAN+rVV10 without spin, by our plane-wave PAW DFT code. That relaxed each cell's atoms again at its volume, to 0.003 eV/Å, and found its force constants by perturbation theory, at 500 eV and the k-point (¼, ¼, ¼). They were interpolated to 4×4×4 wavevectors. The long-ranged forces of the Born charges are left out in every cell, and the levels there are smeared by 0.05 eV. A mode's diffusivity sums its couplings to the others by the heat flux, and we gave that sum's delta function a Gaussian's standard deviation of 2.4 meV, which is four spacings of the lower half of the modes. The modes have Bose–Einstein statistics, and the structure is frozen at every temperature. Anharmonicity, the long free paths of sound waves, any electrons' heat and a film's interfaces are left out.", "known_error": "It failed its check, and can read far too low. For 17 films of silicon nitride, silicon and carbon at room temperature, it gave a median 0.7 of the measured value, and 0.4 to 1.0 for eight in ten. It told them apart no better than one constant does. Hydrogenated silicon came out at a third of the measured value, and a bulk diamond-like carbon at under a tenth. Three carbon films read 0.8 to 1.5 at room temperature, and 0.4 to 0.9 at 100 K.", "numerical_tests": "In tests on ten networks' cells, more k-points moved the value at 300 K by 1% or less, and the Born charges' forces by up to 3%. Twice the atoms raised silicon's by 11%. VASP's force constants, with our own sum, agreed within about 1% in one cell.", "cautions": ["Some of these results are doubtful; see the notes after them."], "at_300_k_w_per_m_k": 1.42, "its_standard_error_over_the_cells": 0.02, "by_cell_at_300_k_w_per_m_k": {"1": 1.45, "2": 1.43, "3": 1.42, "4": 1.44, "5": 1.36}, "thermal_diffusivity_at_300_k_mm2_per_s": 0.661, "by_temperature_w_per_m_k": {"100 K": 0.433, "150 K": 0.751, "200 K": 1.02, "250 K": 1.25, "300 K": 1.42, "400 K": 1.66, "500 K": 1.81, "600 K": 1.91}, "notes_on_the_results": {"cautions": ["In cells 1 and 3, halving or doubling the Gaussian changes the value at 300 K by 12 to 13%.", "In every cell, halving or doubling the Gaussian changes the value at 100 K by 21 to 34%.", "Cell 4: Its response to a field was very uneven, or off by over 10% by the program's estimate, so it was run again without the field."]}}, "minimum_thermal_conductivity": {"method": "Cahill and Pohl's formula, for comparison, with the speeds of sound from Voigt's averages of VASP's r²SCAN+rVV10 elastic constants. For those a learned potential proposed how the ions follow a strain.", "known_error": "For 17 films, the value at 300 K was a median 0.75 of the measured one, and 0.55 to 1.5 for eight in ten. It told them apart no better than one constant does.", "longitudinal_and_transverse_speeds_km_per_s": [12.5, 7.45], "at_300_k_w_per_m_k": 1.8, "at_high_temperature_w_per_m_k": 3.7}, "thermodynamics": {"method": "Our harmonic sums over the same r²SCAN+rVV10 modes of our DFT code, at constant volume.", "known_error": "They weren't checked against measurements. They leave out anharmonicity, expansion, the glass transition and the configurational entropy.", "heat_capacity_j_per_g_k": {"100 K": 0.12, "150 K": 0.264, "200 K": 0.421, "250 K": 0.573, "300 K": 0.713, "400 K": 0.944, "500 K": 1.11, "600 K": 1.23}, "vibrational_entropy_at_300_k_j_per_k_and_mole_of_atoms": 6.79, "zero_point_energy_mev_per_atom": 140.0}, "vibrations": {"method": "Our sums over the same harmonic r²SCAN+rVV10 modes and Allen–Feldman diffusivities of our DFT code, with the cells pooled. A participation ratio is 1 where all atoms share a mode's energy equally.", "known_error": "They weren't checked against measurements. In four cells of various glasses, VASP's wavenumbers agreed within about 5 cm⁻¹ (root mean square). So small a cell describes the lowest band poorly, and overstates a localised mode's participation ratio.", "columns": ["per cent of the modes", "their mean diffusivity in mm²/s", "per cent of the conductivity at 300 K", "their mean participation ratio at Γ"], "by_wavenumber_per_cm": {"0 to 100": [0.3, 5.648, 5.2, 0.04], "100 to 200": [3.0, 1.621, 15.9, 0.16], "200 to 300": [7.0, 0.926, 20.0, 0.3], "300 to 400": [9.4, 0.74, 19.2, 0.34], "400 to 500": [9.3, 0.622, 13.8, 0.41], "500 to 600": [9.1, 0.547, 10.0, 0.45], "600 to 700": [9.2, 0.453, 6.8, 0.44], "700 to 800": [9.6, 0.34, 4.3, 0.39], "800 to 900": [8.6, 0.263, 2.3, 0.32], "900 to 1000": [8.6, 0.206, 1.4, 0.26], "1000 to 1100": [7.9, 0.158, 0.7, 0.22], "1100 to 1200": [6.0, 0.102, 0.3, 0.18], "1200 to 1300": [4.1, 0.045, 0.1, 0.11], "1300 to 1400": [3.1, 0.037, 0.0, 0.09], "1400 to 1500": [2.4, 0.022, 0.0, 0.06], "1500 to 1600": [1.6, 0.008, 0.0, 0.04], "1600 to 1700": [0.8, 0.003, 0.0, 0.03], "1700 to 1800": [0.2, 0.004, 0.0, 0.03]}}, "notes_on_the_results": {"remarks": ["1 of the 6 melts ended with crystallites or stacked layers, and is left out."]}, "run_times": ["r²SCAN+rVV10 relaxation, perturbation theory and Allen–Feldman sums in our DFT code, 5 runs (100 atoms): 314 to 368 s each on 16 vCPUs (AMD EPYC).", "r²SCAN+rVV10 relaxation, perturbation theory with a field and Allen–Feldman sums in our DFT code (100 atoms): 491 s on 16 vCPUs (AMD EPYC)."]}